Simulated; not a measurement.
{"title": "A matched pair for the selective deposition of Ru: Ru(PhEt)(Et-chd), with BuPO₃H₂ as the inhibitor, on TiN(100) and on SiO₂", "precursor": "Ru(PhEt)(Et-chd) [(1-ethyl-1,4-cyclohexadiene)(ethylbenzene)ruthenium]", "inhibitor": "BuPO₃H₂ [butylphosphonic acid]", "co-reactant": "H₂ [hydrogen]", "series": ["Selective deposition: each precursor, after BuPO₃H₂ [butylphosphonic acid], on two surfaces. The first is bare TiN(100), and the second is amorphous SiO₂ with 4.1 OH per nm²", "Selective deposition: Ru(PhEt)(Et-chd) [(1-ethyl-1,4-cyclohexadiene)(ethylbenzene)ruthenium], after each inhibitor, on two surfaces. The first is bare TiN(100), and the second is amorphous SiO₂ with 4.1 OH per nm²"], "method": "Plane-wave PAW DFT, on periodic slabs. Learned potentials quenched any glass and proposed the poses and paths, and r²SCAN+rVV10 refined the lowest, so it gives the structures, bond lengths and charges. The other functionals' energies are single points on those structures, with hybrids only where the slab has a gap. A lower pose or path may exist, and only a few sorts of first reaction were searched. On a layer those were up to three sorts at what is left of the surface, and one attack on the inhibitor.", "known_errors": "Such calculations failed our test of whether they predict a measured selectivity. A kinetic rule, which we fixed beforehand, turned their energies into a call of growth on one surface, on the other, or with no selectivity. It was right for 22 of 50 published cases (44%), where always saying “no selectivity” is right for 25. Of the 25 selective cases it got 6 and had 3 backwards, and it called 9 of the other 25 selective. Where all the functionals agreed it was right for 19 of 38. On 24 further cases it got 11, as does that same guess. This tests the slabs, the energies and that rule together, and says nothing of any one energy's accuracy. The simpler comparisons of rates that are given here weren't tested themselves, and neither they nor the methods' agreement should be read as a forecast of whether or where a film grows. Each surface is one small, ideal patch, which is taken to stay as it is. A rate is that of the most reactive site that was found, however scarce, so a face with few such sites can seem as reactive as one with many. Steps, grain boundaries, dirt, later reactions, the precursor's decomposition in the gas and the growth of nuclei are left out, so a ratio of first steps' rates isn't a film's selectivity. This method's transition states missed our check against measurements: r²SCAN+rVV10 put 18 of 19, mostly of small molecules on silicon and metals, lower against the gas than experiments do, and was off by 0.38 eV on average (76% of their mean size, or 3.7 decades in a rate at 250 °C), and rev-vdW-DF2 by 0.30 eV (59%). A second check judged r²SCAN+rVV10's mean errors by pass marks that we fixed beforehand. Its measurements are mostly of small molecules, and its desorptions mostly of weakly bound ones, near 200 K. The 55 free-energy barriers to desorption from metals were 22% off, mostly too high, which passes, but is no better than guessing one value for all (rev-vdW-DF2 was 30% off, mostly too low, and misses). Without Au and Ag r²SCAN+rVV10's error is 32%, which would miss. The 31 on bare oxides and graphite were 18% off, which passes (rev-vdW-DF2 was 29% off, and misses). The 20 prefactors of desorption were 1.5 decades off, mostly too high, which only just passes, but is no better than guessing one value for all. The 16 free-energy barriers to a first reaction on metals were 26% off, mostly too low, which misses (rev-vdW-DF2 was 26% off, mostly too low, and misses). The 14 free-energy barriers to a layer's decomposition on metals were 51% off, mostly too high, which misses, and is no better than guessing one value for all (rev-vdW-DF2 was 50% off, and misses). The worst was four times too high, in a perfect layer that left its fragments no free site, and 3 more layers gave no value. The 10 chances that a precursor reacts at a collision were 4.2 decades off, too high in 8, which misses, and is no better than guessing one value for all (rev-vdW-DF2 was 4.0 decades off, too high in 8, and misses). About half of those references are our estimates from the dose that saturates a face, whereas the calculation is for its best site. The 12 chances that H₂ or CH₄ reacts at a collision with a metal were 1.6 decades off, too high in 12, which passes (rev-vdW-DF2 was 1.0 decades off, too high in 10, and passes). The 43 full layers' densities were 27% off, which misses. On metals the outcome was right for 42 of 43 molecules that react on heating, and 18 of 27 that leave whole, which misses. Another 5 of its slowest cases hadn't ended. No rate was checked for a precursor of Mo, Ru or Hf, on a native oxide, or for any precursor on a layer. The SiO₂ slab isn't in its lowest form. The values here count from the slab as it was prepared, unless they say otherwise.", "definitions": "Energies are electronic ones, in eV, with no zero-point term. A binding energy, a top and a reaction energy count from the surface and the molecule apart, and are negative where they lie lower. A reaction's top is its highest saddle, or what stands in for one, and its products may lie higher still. Its barrier is that top above the whole molecule's bound state, as it's given. No barrier was searched between that state and the gas or a path's start, so the desorption barrier is taken as the binding's size. A reaction's values are those of the site where its path was followed, and its product may lie lower at another. A table of the fastest reaction's rates takes each method's own fastest at each temperature. But on a layer each reaction's way in from the gas was followed too, and gives the top where it's the harder step. A layer's loss counts from the intact layer, with any co-reactant apart. It's that of one of the better-held molecules, so a weaker one may go sooner, and the last ones later. A method that has no value for it is given r²SCAN+rVV10's in the fates. Those and the uptakes are a freshly dosed layer's, before any co-reactant. A star marks what is bound to the surface, and ·H a molecule or ligand that has taken up a hydrogen.", "rates": {"about": "Rates are by transition-state theory, from each named method's energies on r²SCAN+rVV10's structures, with a value for each temperature. The spread is the range of the methods' logarithms. rev-vdW-DF2 and optB88-vdW are close kin, so their agreement shows little. Gases are ideal, with their translation, rigid rotation, symmetry number and spin. Calculated vibrations are r²SCAN+rVV10's harmonic ones, of the whole molecule and of the surface's light atoms that it engages. A small imaginary one counts as real, and any under 50 cm⁻¹ is raised to that. Estimated vibrations come from a rule of ours, which turns a gas's rigid motions into soft vibrations and is fitted to calculated ones, so their prefactors are only typical ones. On 919 calculated states, most of them outside that fit, it misses the free energy's thermal part by 12% on average (about 13-fold in a rate at 280 °C), and by far more with bulky ligands, so it's shifted to match a like calculated state where there is one. For a bulky precursor that is bonded or reacting on an insulator's layer, that shift instead comes from fits of ours to how tightly its structure is held, made on about 4,000 calculated states. With each face left out in turn, they miss those states' thermal part by 5% on average (about threefold in a rate at 250 °C). They're less sure in the most crowded states, and at a top that is no saddle. On a conductor's layer the same fits are used, and are less sure, since they were made on insulators. They're corrected there by half of their mean miss on the clean face, for that precursor or else for others. Every site is taken to cover 0.2 nm², to match the calculated one, to ignore its neighbours and to trap each molecule that strikes it while it's empty. Desorption follows from that by detailed balance. “At once” marks a constant over kT/h, about 10¹³ s⁻¹, where this theory fails and no spread is given. A reaction's rate is how fast an unreacted site is converted for good, if that were its only reaction. A product can fall back until its by-product leaves, or until a further step uses it up, which is assumed to take a second. Only the time that a site spends unreacted is counted, so a rate can exceed that step's. A reaction with no barrier, whose product lies below the bound molecule, is taken straight from the gas, with no wait as that molecule, so its rate is an upper limit. A layer's group that leaves as a molecule counts as lost only once it's in the gas. An H atom that splits off an arriving molecule on a metal is assumed not to return. The rate includes the wait for a molecule, so it can't exceed the collisions, and methods that all reach that limit may still differ on the barrier. Tunnelling, other conformers and a weakly bound molecule's free gliding are left out, so the spread isn't the whole error. These are single steps on an ideal face, and not rates of growth.", "celsius": [150, 250, 350], "pressures_Pa": {"precursor": 10, "inhibitor": 100, "co-reactant": 100}}, "surfaces": {"TiN(100)": {"is": "bare TiN(100)", "work_function_eV": {"r²SCAN+rVV10": 2.79}}, "SiO₂": {"is": "amorphous SiO₂ with 4.1 OH per nm²", "note": "This is one patch of 1.5 nm² of one glass, whose sites differ from each other and from other patches'. It has strained small rings, and hollows about 5 Å deep.", "its_form_here": "These are the values of another form of the surface, 0.02 eV below the prepared one in r²SCAN+rVV10, to which it relaxed once a molecule was taken off.", "slab's_band_edges_from_the_vacuum_eV": {"r²SCAN+rVV10": {"highest_filled": -7.92, "lowest_empty": -1.73}, "HSE06-D3(BJ)": {"highest_filled": -8.86, "lowest_empty": -1.54}}}}, "precursor_on_the_clean_surfaces": {"TiN(100)": {"doubts": ["Some of these results are doubtful; see the notes after them."], "whole_molecule": {"shortest_distances_Å": {"its H to the face's Ti": 2.38}, "its_most_stretched_bond": "Ru–C, by 4%", "bader_charge_of_the_bound_molecule_e": -0.11, "binding_energy_eV": {"r²SCAN+rVV10": -1.24, "rev-vdW-DF2": -1.01, "optB88-vdW": -1.31, "spread": "0.30 eV (24%)"}, "vibrations": "calculated", "desorption": {"log10_prefactor_per_second_at_250_C": 18.2, "log10_rate_constant_per_second": {"r²SCAN+rVV10": [4.2, 6.9, 8.7], "rev-vdW-DF2": [7.0, 9.2, 10.6], "optB88-vdW": [3.4, 6.2, 8.1], "spread": [3.6, 3.0, 2.5]}}}, "fastest_reaction_by_r²SCAN+rVV10_at_250_C": {"equation": "Ru(PhEt)(Et-chd) → Ru(PhEt)* + Et-chd*", "doubts": ["Some of these results are doubtful; see the notes after them."], "sort": "scission of its Ru–Et-chd bond", "lengths_at_its_top_Å": {"Ru–C, parting": 2.12}, "bader_charge_of_the_gas's_atoms_at_its_end_e": -0.46, "reaction_energy_eV": {"r²SCAN+rVV10": -2.43, "rev-vdW-DF2": -2.07, "optB88-vdW": -2.49, "spread": "0.42 eV (17%)"}, "vibrations": "calculated", "log10_prefactor_per_second_at_250_C": 13.0, "notes_on_the_results": {"doubts": ["Another proposed path, which might be lower, came to nothing in DFT.", "Its saddle is very loose, or another motion's.", "On its path the molecule comes near its periodic image, so the values include that contact.", "Its reaction energy is that of a lower form of the product, to which no way was calculated."]}}, "other_reactions": [{"equation": "Ru(PhEt)(Et-chd) → Ru(Et-chd)* + PhEt*", "notes_on_the_results": {"doubts": ["No path was found."]}}], "notes_on_the_results": {"doubts": ["The bound molecule comes within 2.4 Å of its periodic image, so its energy includes that contact.", "The lowest pose, at -1.90 eV in r²SCAN+rVV10, has one of the molecule's own bonds open. It isn't taken as the bound molecule, as a reaction's path opens such a bond on its way. That can be easy, and a molecule that settles in that pose is held more firmly, and may face higher barriers, than is given.", "No result was reached for scission of its Ru–PhEt bond, which might be fast."]}}}, "inhibitor_on_the_clean_surfaces": {"TiN(100)": {"whole_molecule": {"shortest_distances_Å": {"its P to the face's N": 1.66, "its O to the face's Ti": 2.11}, "its_most_stretched_bond": "P–O, by 15%", "bader_charge_of_the_bound_molecule_e": -0.02, "binding_energy_eV": {"r²SCAN+rVV10": -1.8, "rev-vdW-DF2": -1.46, "optB88-vdW": -1.58, "spread": "0.34 eV (19%)"}, "vibrations": "calculated", "desorption": {"log10_prefactor_per_second_at_250_C": 20.9, "log10_rate_constant_per_second": {"r²SCAN+rVV10": [0.8, 4.7, 7.3], "rev-vdW-DF2": [4.8, 7.9, 10.0], "optB88-vdW": [3.4, 6.7, 9.0], "spread": [4.0, 3.2, 2.7]}}}, "fastest_reaction_by_r²SCAN+rVV10_at_250_C": {"equation": "BuPO₃H₂ → O₂P(OH)Bu* + H*, by O–H scission, with the H going to the face's N", "doubts": ["Some of these results are doubtful; see the notes after them."], "sort": "scission of its O–H bond at the face's N", "bader_charge_of_the_gas's_atoms_at_its_end_e": -0.43, "reaction_energy_eV": {"r²SCAN+rVV10": -2.67, "rev-vdW-DF2": -2.26, "optB88-vdW": -2.5, "spread": "0.41 eV (15%)"}, "vibrations": "calculated", "notes_on_the_results": {"doubts": ["No barrier was found on the path to its product, so its rate is an upper limit."]}}, "notes_on_the_results": {"doubts": ["The bound molecule's P has become five-fold, by a covalent bond to the face's N. The binding includes that addition, and no barrier to it was searched for."]}}, "SiO₂": {"cell": "1.45 nm², 101 atoms before the gas, 1×1 k-points and 540 eV", "whole_molecule": {"shortest_distances_Å": {"its O to the face's H": 1.61, "its H to the face's O": 1.77}, "bader_charge_of_the_bound_molecule_e": 0.02, "binding_energy_eV": {"r²SCAN+rVV10": -1.62, "rev-vdW-DF2": -1.52, "optB88-vdW": -1.73, "HSE06-D3(BJ)": -1.7, "ωB97M-V": -1.57, "spread": "0.21 eV (13%)"}, "vibrations": "calculated", "desorption": {"log10_prefactor_per_second_at_250_C": 20.7, "log10_rate_constant_per_second": {"r²SCAN+rVV10": [2.3, 5.8, 8.2], "rev-vdW-DF2": [3.5, 6.8, 9.0], "optB88-vdW": [1.0, 4.8, 7.3], "HSE06-D3(BJ)": [1.3, 5.0, 7.5], "ωB97M-V": [2.9, 6.3, 8.6], "spread": [2.5, 2.0, 1.7]}}}, "fastest_reaction_by_r²SCAN+rVV10_at_250_C": {"equation": "OH* + BuPO₃H₂ → O₂P(OH)Bu* + H₂O", "sort": "condensation of its O–H with the face's O–H group", "lengths_at_its_top_Å": {"O–H, parting": 1.57, "Si–O, parting": 2.0, "H–O, forming": 1.0, "Si–O, forming": 1.71}, "reaction_energy_with_the_by_product_in_the_gas_eV": {"r²SCAN+rVV10": -0.85, "rev-vdW-DF2": -0.8, "optB88-vdW": -0.96, "HSE06-D3(BJ)": -0.97, "ωB97M-V": -0.88, "spread": "0.17 eV (20%)"}, "the_same_with_the_product_settled_to_a_lower_form_which_the_rates_do_not_use_eV": {"r²SCAN+rVV10": -1.06, "rev-vdW-DF2": -1.01, "optB88-vdW": -1.19, "HSE06-D3(BJ)": -1.18, "ωB97M-V": -1.04, "spread": "0.18 eV (17%)"}, "desorption_barrier_of_the_by_product_eV": {"r²SCAN+rVV10": 0.46, "rev-vdW-DF2": 0.36, "optB88-vdW": 0.41, "HSE06-D3(BJ)": 0.38, "ωB97M-V": 0.41, "spread": "0.10 eV (22%)"}, "vibrations": "calculated", "log10_prefactor_per_second_at_250_C": 12.1}, "other_reactions": [{"equation": "BuPO₃H₂ → O₂P(OH)Bu* + H*, by O–H scission, opening one of the face's Si–O bonds", "doubts": ["Some of these results are doubtful; see the notes after them."], "r²SCAN+rVV10": {"reaction_energy_eV": -1.45}, "notes_on_the_results": {"doubts": ["At 250 °C its product mostly falls back.", "Its top has no imaginary vibration among the atoms that were moved, so it's very flat, or needs more of the face to move.", "Its reaction energy is that of a lower form of the product, to which no way was calculated."]}}]}}, "inhibitor_layers": {"TiN(100)": {"form": "a layer of PC₄H₁₀O₃ from BuPO₃H₂, held by O–Ti bonds (BuPO₃H₂ → PC₄H₁₀O₃* + ½ H₂)", "doubts": ["Some of these results are doubtful; see the notes after them."], "molecules_in_the_cell": 10, "molecules_per_nm2": 5.6, "height_Å": 8.7, "bonds_to_the_face": {"O–Ti": {"for_each_molecule": 2.0, "mean_Å": 2.04}}, "share_of_the_face_hidden_from_above": 1.0, "widest_opening_from_above_Å": 0.0, "widest_opening_with_one_missing_Å": 1.9, "energy_of_adding_the_first_eV": {"r²SCAN+rVV10": -3.25, "rev-vdW-DF2": -2.82, "optB88-vdW": -3.09, "spread": "0.43 eV (13%)"}, "loss_by_heat": {"equation": "2 PC₄H₁₀O₃* → PC₄H₁₀O₂* + PC₄H₉O₃* + HO*", "doubts": ["An acid's layer on a metal may also decompose by C–H scission, which wasn't searched, and so may go far sooner than this.", "Some of these results are doubtful; see the notes after them."], "reaction_energy_eV": {"r²SCAN+rVV10": 2.65, "rev-vdW-DF2": 2.56, "optB88-vdW": 2.51, "spread": "0.14 eV (5%)"}, "vibrations": "calculated and estimated", "notes_on_the_results": {"doubts": ["By r²SCAN+rVV10 at 250 °C its product mostly falls back, so its rate of crossing is an upper limit on its decomposing by this path.", "In 2 PC₄H₁₀O₃* → PC₄H₁₀O₂* + PC₄H₉O₃* + HO* nothing was followed to the gas. Its products lie where the path ended, which may be far above their lowest places. So the molecule may decompose nearly as fast as it crosses that top."]}}, "loss_by_H₂": {"equation": "C₄H₁₀O₃P* + H₂ → BuPO₃H₂ + H*", "doubts": ["Some of these results are doubtful; see the notes after them."], "note": "In r²SCAN+rVV10 its top is crossed far faster than this, and the rate is set by the escape of what leaves.", "reaction_energy_with_the_by_product_adsorbed_eV": {"r²SCAN+rVV10": 2.33, "rev-vdW-DF2": 2.24, "optB88-vdW": 2.33, "spread": "0.09 eV (4%)"}, "vibrations": "calculated", "notes_on_the_results": {"doubts": ["A stretch of its way has no located saddle, and a higher one may lie there.", "This is of H₂'s binding. No bound state of the whole molecule was found."]}}, "notes_on_the_results": {"doubts": ["The program warned of the cell with 6 molecules (density in vacuum).", "The program warned of the cell with 7 molecules (density in vacuum).", "The program warned of the cell with 8 molecules (density in vacuum).", "The program warned of the cell with 9 molecules (density in vacuum).", "The program warned of the cell with 10 molecules (density in vacuum).", "The program warned of the cell with 11 molecules (density in vacuum).", "The program warned of the layer with a hole (density in vacuum)."]}}, "SiO₂": {"form": "a layer of PC₄H₁₀O₃ from BuPO₃H₂, held by O–Si bonds, in place of some of the face's OH (BuPO₃H₂ + OH* → PC₄H₁₀O₃* + H₂O)", "molecules_in_the_cell": 5, "molecules_per_nm2": 3.4, "height_Å": 6.0, "bonds_to_the_face": {"O–Si": {"for_each_molecule": 1.0, "mean_Å": 1.62}}, "hydrogen_bonds": {"the face's O–H to its O": {"for_each_molecule": 0.2, "mean_Å": 1.59}, "its O–H to the face's O": {"for_each_molecule": 0.2, "mean_Å": 1.89}}, "share_of_the_face_hidden_from_above": 0.88, "widest_opening_from_above_Å": 2.2, "widest_opening_with_one_missing_Å": 2.9, "face's_protons_left_in_the_cell": {"O–H": 1}, "energy_of_adding_the_first_eV": {"r²SCAN+rVV10": -1.03, "rev-vdW-DF2": -1.0, "optB88-vdW": -1.17, "HSE06-D3(BJ)": -1.16, "ωB97M-V": -1.01, "spread": "0.17 eV (17%)"}, "loss_by_heat": {"equation": "C₄H₁₀O₃P* + H* → BuPO₃H₂", "doubts": ["Some of these results are doubtful; see the notes after them."], "note": "In r²SCAN+rVV10 its top is crossed far faster than this, and the rate is set by the escape of what leaves.", "reaction_energy_with_the_by_product_in_the_gas_eV": {"r²SCAN+rVV10": 3.76, "rev-vdW-DF2": 3.46, "optB88-vdW": 3.73, "HSE06-D3(BJ)": 3.72, "ωB97M-V": 3.72, "spread": "0.30 eV (8%)"}, "vibrations": "calculated", "notes_on_the_results": {"doubts": ["The layer is crowded, in that its weakest molecule gains 0.4 eV less than a lone one in r²SCAN+rVV10. Any one molecule's loss can relieve that, so a fast loss may only thin the layer.", "At the end of the path of C₄H₁₀O₃P* + H* → BuPO₃H₂, what should leave has given a proton away, and is still bonded to the face's Si. So that state isn't the equation's products, and no energy is given for those on the surface."]}}, "loss_by_H₂": {"equation": "C₄H₁₀O₃P* + H₂ → BuPO₃H₂ + H*", "doubts": ["Some of these results are doubtful; see the notes after them."], "vibrations": "calculated", "notes_on_the_results": {"doubts": ["The layer is crowded, in that its weakest molecule gains 0.4 eV less than a lone one in r²SCAN+rVV10. Any one molecule's loss can relieve that, so a fast loss may only thin the layer."]}}}}, "precursor_on_a_full_layer": {"TiN(100)": {"cell": "1.78 nm², with 340 atoms in the slab and its layer, 2×2 k-points and a cutoff of 540 eV", "not_searched": ["The clean face's reaction Ru(PhEt)(Et-chd) → Ru(Et-chd)* + PhEt* wasn't searched here."], "whole_molecule": {"shortest_distances_Å": {"its H to an inhibitor's H": 2.24}, "height_of_its_Ru_above_the_undisturbed_layer's_highest_heavy_atom_Å": 3.9, "bader_charge_of_the_bound_molecule_e": 0.0, "binding_energy_eV": {"r²SCAN+rVV10": -0.52, "rev-vdW-DF2": -0.45, "optB88-vdW": -0.7, "spread": "0.25 eV (48%)"}, "vibrations": "estimated", "desorption": {"log10_rate_constant_per_second": {"r²SCAN+rVV10": ["at once", "at once", "at once"], "rev-vdW-DF2": ["at once", "at once", "at once"], "optB88-vdW": [12.1, "at once", "at once"]}}}}, "SiO₂": {"cell": "1.45 nm², with 181 atoms in the slab and its layer, 1×1 k-points and a cutoff of 540 eV", "not_searched": ["The clean face's reaction O–H* + Ru(PhEt)(Et-chd) → O–Ru(Et-chd)(PhEt·H)* wasn't searched here."], "whole_molecule": {"shortest_distances_Å": {"its H to an inhibitor's O": 2.36}, "height_of_its_Ru_above_the_undisturbed_layer's_highest_heavy_atom_Å": 0.5, "bader_charge_of_the_bound_molecule_e": 0.02, "binding_energy_eV": {"r²SCAN+rVV10": -0.95, "rev-vdW-DF2": -0.87, "optB88-vdW": -1.23, "HSE06-D3(BJ)": -0.97, "spread": "0.36 eV (38%)"}, "vibrations": "estimated", "desorption": {"log10_prefactor_per_second_at_250_C": 19.1, "log10_rate_constant_per_second": {"r²SCAN+rVV10": [10.4, 12.1, "at once"], "rev-vdW-DF2": [11.4, 12.9, "at once"], "optB88-vdW": [7.0, 9.4, 10.9], "HSE06-D3(BJ)": [10.2, 11.9, 13.0], "spread": [4.4, 3.5, null]}}}, "fastest_reaction_by_r²SCAN+rVV10_at_250_C": {"equation": "[C₄H₁₀O₃P]* + Ru(PhEt)(Et-chd) → [C₄H₁₀O₃P]Ru(PhEt)* + Et-chd, where the inhibitor's group is in square brackets", "sort": "an attack at a lone pair of the inhibitor's O", "reaction_energy_with_the_by_product_in_the_gas_eV": {"r²SCAN+rVV10": 2.77, "rev-vdW-DF2": 2.79, "optB88-vdW": 2.47, "HSE06-D3(BJ)": 2.65, "spread": "0.32 eV (12%)"}, "vibrations": "estimated", "notes_on_the_results": {"doubts": ["Its energy rises all the way to its products, with no transition state.", "In the learned potential its products didn't keep the equation's bonds while they lay together on the surface, so only their energy apart is given."]}}}}, "precursor_on_a_layer_with_one_molecule_missing": {"TiN(100)": {"cell": "1.78 nm², with 322 atoms in the slab and its layer, 2×2 k-points and a cutoff of 540 eV", "not_searched": ["The clean face's reaction Ru(PhEt)(Et-chd) → Ru(Et-chd)* + PhEt* wasn't searched here."], "whole_molecule": {"shortest_distances_Å": {"its H to an inhibitor's H": 2.17}, "height_of_its_Ru_above_the_undisturbed_layer's_highest_heavy_atom_Å": 2.9, "bader_charge_of_the_bound_molecule_e": 0.01, "binding_energy_eV": {"r²SCAN+rVV10": -0.61, "rev-vdW-DF2": -0.52, "optB88-vdW": -0.78, "spread": "0.26 eV (43%)"}, "vibrations": "estimated", "desorption": {"log10_rate_constant_per_second": {"r²SCAN+rVV10": ["at once", "at once", "at once"], "rev-vdW-DF2": ["at once", "at once", "at once"], "optB88-vdW": [11.1, 12.7, "at once"]}}}}, "SiO₂": {"cell": "1.45 nm², with 165 atoms in the slab and its layer, 1×1 k-points and a cutoff of 540 eV", "doubts": ["Some of these results are doubtful; see the notes after them."], "not_searched": ["The clean face's reaction O–H* + Ru(PhEt)(Et-chd) → O–Ru(Et-chd)(PhEt·H)* wasn't searched here."], "whole_molecule": {"shortest_distances_Å": {"its H to an inhibitor's H": 2.11}, "height_of_its_Ru_above_the_undisturbed_layer's_highest_heavy_atom_Å": -1.6, "bader_charge_of_the_bound_molecule_e": 0.01, "binding_energy_eV": {"r²SCAN+rVV10": -0.94, "rev-vdW-DF2": -0.89, "optB88-vdW": -1.44, "HSE06-D3(BJ)": -1.07, "spread": "0.55 eV (59%)"}, "vibrations": "estimated", "desorption": {"log10_prefactor_per_second_at_250_C": 19.1, "log10_rate_constant_per_second": {"r²SCAN+rVV10": [9.2, 11.1, 12.3], "rev-vdW-DF2": [9.8, 11.6, 12.8], "optB88-vdW": [3.3, 6.3, 8.3], "HSE06-D3(BJ)": [7.6, 9.8, 11.3], "spread": [6.5, 5.3, 4.5]}}}, "other_reactions": [{"equation": "O–H* + Ru(PhEt)(Et-chd) → O–Ru(PhEt)(Et-chd·H)*", "doubts": ["Some of these results are doubtful; see the notes after them."], "r²SCAN+rVV10": {"reaction_energy_eV": 0.76}, "notes_on_the_results": {"doubts": ["At 250 °C its product mostly falls back.", "Its saddle wasn't followed down to the reactants and the products."]}}], "notes_on_the_results": {"doubts": ["D3's coefficients for Ru switch near these structures, by a step of about 0.12 eV for each such atom, so HSE06-D3(BJ)'s values are less sure."]}}}, "comparison": {"about": "These are calculated steps on ideal slabs, and no forecast of whether or where a film grows, even where the methods agree. A rule that we built on such steps called 22 of 50 published cases of selective deposition rightly (44%), where always saying “no selectivity” gets 25. What follows comes from the same states as the rates above. The precursor's uptake is how often an empty site gains it for at least a second. Where the bound molecule stays that long, every collision is assumed to count, less any that a calculated saddle before that state turns back. Otherwise it's the collisions times the chance of its likeliest reaction that leaves its central atom there. It has a range where a product can fall back or carry that atom off, or where the whole molecule, if it ignored its neighbours, would fill most sites but leaves within a second, as the further step that uses that state up takes a second or no time. Where r²SCAN+rVV10 has a by-product leave within that second, its calculated exit is the further step, and gives no range. By our own criterion the inhibitor stays where a lone molecule takes the layer's form within 100 s at 100 Pa, and then can't return to the gas within a second. A form that loses an H to a metal, or an acidic one to a bare metallic nitride's N or a metal's adsorbed O (whose hop to the metal is assumed), stays instead unless it's over 0.2 eV uphill in free energy, with that H adsorbed or gone as H₂ at 0.1 Pa, and always where we lack the H's energy. The layer is then taken to be complete, unless heat removes one of its molecules, or takes one over the top of a scission on a metal (other than a β hydrogen's), within a second, which may only thin it, and the precursor then has no rate. Nor has it where a form that wouldn't last crosses such a top, or loses one of two fragments other than H, sooner than it returns to the gas. Otherwise, where no form stays the surface is taken to be clean, though a few molecules may still break there, and where only another form does, whose layer wasn't calculated, the precursor has no rate. A layer is full by our own cut-off on what a further molecule gains, and a missing molecule's site is as it was before the inhibitor came. Further bonds, cross-links and reactions of a molecule's leftover ligands are left out, and only a few sorts of loss were searched. A form that has given off a by-product is assumed not to return, though on a hydroxylated oxide it might, by taking a neighbouring OH's proton.", "the_inhibitor's_fate": {"TiN(100)": {"note": "These leave out a possible way of decomposing, which wasn't searched.", "r²SCAN+rVV10": ["stays", "stays", "stays"], "rev-vdW-DF2": ["stays", "stays", "stays"], "optB88-vdW": ["stays", "stays", "stays"]}, "SiO₂": {"r²SCAN+rVV10": ["stays", "stays", "stays"], "rev-vdW-DF2": ["stays", "stays", "stays"], "optB88-vdW": ["stays", "stays", "stays"], "HSE06-D3(BJ)": ["stays", "stays", "stays"], "ωB97M-V": ["stays", "stays", "stays"]}}, "log10_of_the_precursor's_uptake_on_TiN(100)_over_that_on_SiO₂": {"without the inhibitor": {"r²SCAN+rVV10": ["-7.2 to -2.9", "-6.6 to 0.6", "-5.7 to 1.9"], "rev-vdW-DF2": ["-10.2 to -4.1", "-8.2 to -0.4", "-6.7 to 0.4"], "optB88-vdW": ["-4.9 to 0.9", "-5.7 to -1.1", "-5.6 to 0.3"], "spread": [5.3, 2.5, 1.6]}}, "at_250_C": {"the inhibitor": "By r²SCAN+rVV10, on TiN(100) the inhibitor stays, and on SiO₂ it stays. On TiN(100) the layer may decompose far sooner than calculated, by a scission that wasn't searched.", "without the inhibitor": "By r²SCAN+rVV10, on TiN(100) the precursor is taken up by reacting (Ru(PhEt)(Et-chd) → Ru(PhEt)* + Et-chd*), at about 10^-3 s⁻¹. On TiN(100) that reaction may have an easier way than the one that is given, so the rate may be too low. On TiN(100) a reaction whose path wasn't found could be faster. On SiO₂ the precursor is taken up by reacting (O–H* + Ru(PhEt)(Et-chd) → O–Ru(PhEt)(Et-chd·H)*), at very roughly 10^-3 s⁻¹, or at very roughly 10^4 s⁻¹ if that product, which can fall back, is used up at once. On SiO₂ the top is approximate, so the rate is rough. On SiO₂ part of that reaction's way has no calculated top, so the rate may be too high. On SiO₂ that reaction may have an easier way than the one that is given, so the rate may be too low. Its calculated uptake is left undecided between the two by r²SCAN+rVV10 and rev-vdW-DF2, but at least tenfold faster on SiO₂ by optB88-vdW."}}, "run_times": {"about": "Measured hours of all the calculations that this pair draws on, most of which other records share. A card is a GPU.", "programs": ["dft", "dft", "PET-MAD-S 1.6.0", "dft-python", "simple-dftd3 1.7"], "r²SCAN+rVV10": {"core_hours": 3197.29, "card_hours": 2.01}, "rev-vdW-DF2": {"core_hours": 313.95}, "optB88-vdW": {"core_hours": 272.34}, "HSE06-D3(BJ)": {"core_hours": 57.47, "card_hours": 0.28}, "ωB97M-V": {"core_hours": 3.34, "card_hours": 0.65}, "searches, and other runs": {"core_hours": 1843.91, "card_hours": 0.38}}}